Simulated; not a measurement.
{"formula": "BaHo2NiO5", "space_group": "Immm", "property": "band gap and magnetic moments under pressure", "method": {"name": "r²SCAN+U (U = 2.4 eV on Ni), from cells of slightly less and more volume with the shape and atoms relaxed, at 0 K", "program": "our DFT code", "known_error": "In our tests of r²SCAN on nine mostly stiff crystals without moments, the gap's dE/d ln V was on average 1.0 eV from the measured one and its dE/dP 7 meV per GPa, though a soft crystal's error per GPa can be many times that, and those tests say nothing of a magnet's slopes; none of those tests used our PAW files with 4f in the core."}, "notes": ["With 4f held in the core, the band edges are those of the other electrons, and the real crystal may have a 4f level between them.", "The remaining notes are on the crystal's structure and ground state.", "Ho is calculated as trivalent, with its 4f electrons held in the core, so their moment and levels are left out. Its PAW file is pslibrary's, regenerated with an added f projector that was set by agreement with VASP.", "In our tests on oxides of divalent Mn or Ni, the gap in r²SCAN with a U was mostly too narrow, by up to 1.8 eV.", "r²SCAN+U can choose the wrong magnetic order, or give one to a crystal that really has none."], "structure": {"cell": {"a": 3.756, "b": 5.73, "c": 11.287}, "sites": [["Ba", "2a", 0, 0, 0], ["Ho", "4j", 0.5, 0, 0.297], ["Ni", "2c", 0.5, 0.5, 0], ["O", "2d", 0.5, 0, 0.5], ["O", "8l", 0, 0.2398, 0.3497]], "relaxed_in": "r²SCAN+U (U = 2.4 eV on Ni)", "starting_structure": "a measured one from the Crystallography Open Database"}, "values": {"gap_slope_with_pressure_meV_per_GPa": -28.4, "gap_slope_with_log_volume_eV": 4.24, "least_direct_gap_slope_with_log_volume_eV": 3.26, "log_moment_slope_with_log_volume": 0.04, "hydrostatic_bulk_modulus_GPa": 150}, "ground_state": {"method": "r²SCAN+U", "program": "our DFT code", "energy_above_hull_meV_per_atom": 9, "band_gap_eV": 2.71, "magnetic_order_without_4f_moments": "antiferromagnetic"}, "notes_on_the_results": {"notes": ["With 2% less and more volume (steps of 0.02 in ln V), and the shape and atoms relaxed, in the same magnetic order, the pressure changes by +3.12 and −2.86 GPa, which is a bulk modulus of 150 GPa. Each 1% of volume changes a by 0.30%, b by 0.37% and c by 0.33%.", "The r²SCAN+U gap changes by −88 meV when squeezed and by +82 meV when stretched, so dE/d ln V is 4.24 eV and dE/dP is −28.4 meV per GPa.", "The least direct gap changes by −67 meV when squeezed and by +63 meV when stretched, so its dE/d ln V is 3.26 eV and its dE/dP is −21.8 meV per GPa.", "The integral of the spin density's size, which is 0.23 μB per atom, changes by −0.09% when squeezed and by +0.08% when stretched, so d ln m/d ln V is 0.04."]}, "run_times": {"this_property": ["Our DFT code, r²SCAN+U relaxation in a fixed cell, 7 runs (18 atoms, 200 k-points, spin-polarised): from 18 s (2 steps) to 49 s (4 steps) on 16 vCPUs, summing to 4.1 min.", "Our DFT code, r²SCAN+U single point with band energies, 3 runs (18 atoms, 200 k-points, spin-polarised): from 26 s to 45 s (both of those: bands at 45 k-points) on 16 vCPUs (Intel Xeon), summing to 1.7 min.", "Together these used 93 vCPU-minutes."]}}